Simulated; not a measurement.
{"series": "Pt(CH3)(cod)* → Pt(CH3)* + cod* (cod is 1,5-cyclooctadiene, C8H12), on the clean faces of conductors", "what_changes": "the face", "about": "These values are gathered from the members' own records, and the series may have further members that aren't given here. A pair of members is compared in the methods that have both. The methods disagree on it if two put it in opposite orders, each by more than any stated margin, and it's otherwise too close to tell if one is within that margin. Signs are counted likewise. A percentage is null where the mean size is within the margin. Agreement between methods doesn't show that they're right.", "quantities": [{"quantity": "the reaction's energy, in eV", "methods_and_checks": ["Plane-wave PAW DFT. rev-vdW-DF2 made the structures and vibrations, from starts that learned potentials proposed, and r²SCAN+rVV10, optB88-vdW and RPBE are single points on those structures. optB88-vdW is close kin to rev-vdW-DF2, so their agreement shows little, and RPBE has no dispersion, so it binds large fragments too weakly. A star marks what is adsorbed. Each fragment is alone in its cell on a clean face, where a film that grows is crowded and rough. Energies are electronic, with no zero-point energy unless they say so. Against 9 binding energies of H, O and small molecules on Ru, Rh and Ir, derived from measurements, the mean absolute error was 0.33 eV (29% of the mean size) in rev-vdW-DF2, 0.49 (43%) in r²SCAN+rVV10, 0.33 (29%) in optB88-vdW and 0.29 (25%) in RPBE. In rev-vdW-DF2, all of them were too strong. RPBE's error is mostly that of NH₃ and two alkanes, which it binds too weakly or not at all. In rev-vdW-DF2, 7 differences between them of over 0.2 eV (0.61 on average) were 25% off, and 100% had the right sign. So rev-vdW-DF2 missed our pass mark (0.2 eV and 25%, with differences under 50% off and 85% right in sign). Trends between faces are barely tested. No measured case had a halogen, a precursor or a large ligand, or was on Mo or a compound. In all 26 whole reactions that were checked against tabulated enthalpies (of metal halides, carbonyls and RuO₄), all four methods put the way from the gaseous precursor to the film too far uphill, by a mean 1.6 to 1.9 eV a molecule (47% to 57% of the mean size). Their spread doesn't show this error, and how it's shared among the steps is unknown."], "members": [{"member": "Pt(111)", "rev-vdW-DF2": 0.07, "r²SCAN+rVV10": -0.1, "optB88-vdW": 0.15, "RPBE": 0.2}, {"member": "PtSi(011)", "rev-vdW-DF2": -0.33, "r²SCAN+rVV10": -0.35, "optB88-vdW": -0.35, "RPBE": -1.05}], "agreement": {"margin": 0.05, "all methods but RPBE": {"on_each_member's_sign": {"agree": 1, "disagree": 1}, "on_each_pair's_order": {"agree": 1, "disagree": 0}}, "all methods": {"on_each_member's_sign": {"agree": 1, "disagree": 1}, "on_each_pair's_order": {"agree": 1, "disagree": 0}}, "r²SCAN+rVV10 against rev-vdW-DF2": {"on_each_member's_sign": {"agree": 1, "disagree": 1}, "on_each_pair's_order": {"agree": 1, "disagree": 0}, "mean_difference": -0.095, "mean_absolute_difference_as_percent_of_the_mean_size": 47.5, "mean_absolute_difference_in_changes_between_members_as_percent_of_their_mean_size": 37.5}, "optB88-vdW against rev-vdW-DF2": {"on_each_member's_sign": {"agree": 2, "disagree": 0}, "on_each_pair's_order": {"agree": 1, "disagree": 0}, "mean_difference": 0.03, "mean_absolute_difference_as_percent_of_the_mean_size": 25.0, "mean_absolute_difference_in_changes_between_members_as_percent_of_their_mean_size": 25.0}, "RPBE against rev-vdW-DF2": {"on_each_member's_sign": {"agree": 2, "disagree": 0}, "on_each_pair's_order": {"agree": 1, "disagree": 0}, "mean_difference": -0.295, "mean_absolute_difference_as_percent_of_the_mean_size": 212.5, "mean_absolute_difference_in_changes_between_members_as_percent_of_their_mean_size": 212.5}}}, {"quantity": "the barrier, as the rise from the reactants to the highest of them, the top and the products, in eV", "methods_and_checks": ["Plane-wave PAW DFT. rev-vdW-DF2 made the structures and vibrations, from starts that learned potentials proposed, and r²SCAN+rVV10, optB88-vdW and RPBE are single points on those structures. optB88-vdW is close kin to rev-vdW-DF2, so their agreement shows little, and RPBE has no dispersion, so it binds large fragments too weakly. A star marks what is adsorbed. Each fragment is alone in its cell on a clean face, where a film that grows is crowded and rough. Energies are electronic, with no zero-point energy unless they say so. Against 15 barriers of small molecules on Ru, Rh, Ir and NiAl, derived from measurements (three are those of functionals that match molecular beams, one of them RPBE), the mean absolute error was 0.41 eV (46% of the mean size) in rev-vdW-DF2, 0.50 (55%) in r²SCAN+rVV10, 0.35 (39%) in optB88-vdW and 0.16 (18%) in RPBE. On average rev-vdW-DF2 put the 7 from the gas 0.56 eV (77%) too low, the 5 splittings on the surface 0.29 eV (31%) too low and the 3 recombinations 0.28 eV (22%) too high. In rev-vdW-DF2, 29 differences between them of over 0.2 eV (0.87 on average) were 58% off, and 86% had the right sign. So rev-vdW-DF2 missed our pass mark (0.2 eV and 25%, with differences under 50% off and 85% right in sign). RPBE met it. Trends between faces are barely tested. No measured case had a halogen, a precursor or a large ligand, or was on Mo or a silicide. In all 26 whole reactions that were checked against tabulated enthalpies (of metal halides, carbonyls and RuO₄), all four methods put the way from the gaseous precursor to the film too far uphill, by a mean 1.6 to 1.9 eV a molecule (47% to 57% of the mean size). Their spread doesn't show this error, and how it's shared among the steps is unknown."], "members": [{"member": "Pt(111)", "rev-vdW-DF2": 0.68, "r²SCAN+rVV10": 0.58, "optB88-vdW": 0.71, "RPBE": 0.92}, {"member": "PtSi(011)", "rev-vdW-DF2": 1.38, "r²SCAN+rVV10": 1.6, "optB88-vdW": 1.3, "RPBE": 1.42}], "agreement": {"margin": 0.05, "all methods but RPBE": {"on_each_member's_sign": {"agree": 2, "disagree": 0}, "on_each_pair's_order": {"agree": 1, "disagree": 0}}, "all methods": {"on_each_member's_sign": {"agree": 2, "disagree": 0}, "on_each_pair's_order": {"agree": 1, "disagree": 0}}, "r²SCAN+rVV10 against rev-vdW-DF2": {"on_each_member's_sign": {"agree": 2, "disagree": 0}, "on_each_pair's_order": {"agree": 1, "disagree": 0}, "mean_difference": 0.06, "mean_absolute_difference_as_percent_of_the_mean_size": 15.5, "mean_absolute_difference_in_changes_between_members_as_percent_of_their_mean_size": 45.7}, "optB88-vdW against rev-vdW-DF2": {"on_each_member's_sign": {"agree": 2, "disagree": 0}, "on_each_pair's_order": {"agree": 1, "disagree": 0}, "mean_difference": -0.025, "mean_absolute_difference_as_percent_of_the_mean_size": 5.3, "mean_absolute_difference_in_changes_between_members_as_percent_of_their_mean_size": 15.7}, "RPBE against rev-vdW-DF2": {"on_each_member's_sign": {"agree": 2, "disagree": 0}, "on_each_pair's_order": {"agree": 1, "disagree": 0}, "mean_difference": 0.14, "mean_absolute_difference_as_percent_of_the_mean_size": 13.6, "mean_absolute_difference_in_changes_between_members_as_percent_of_their_mean_size": 28.6}}}]}